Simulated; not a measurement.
{"formula": "CsTlMo2O8", "space_group": "P-3m1", "property": "electric field gradients and quadrupole couplings", "method": {"name": "r²SCAN", "program": "dft", "known_error": "In our tests on 74 crystals, 83 quadrupole couplings of various elements lay typically 10% from the measured ones, and within 25% four times in five, though small ones can be far off."}, "notes": ["The gradients are for atoms at rest. Vzz is the tensor's principal value of largest size. A coupling is the size of eQVzz/h, for the isotope's tabulated quadrupole moment Q (Stone, IAEA, INDC(NDS)-0833, 2021). A site's number counts its element's sites in the structure's order.", "Spin–orbit coupling is left out, which can move the gradients at and beside Tl. In our tests it moved some heavy elements' by next to nothing, and Bi's in Bi₂Se₃ by over half.", "We haven't compared a gradient at Tl with measurement, so the known error doesn't cover it.", "The remaining notes are on the crystal's structure and ground state.", "In a wide-gap oxide of Ti, V, Nb, Ta, Mo or W, the gap in r²SCAN is typically 0 to 15% below the measured edge of absorption, by our tests."], "caution": "The crystal's structure or ground state is in some doubt; see the notes after the results.", "structure": {"cell": {"a": 5.96, "c": 8.17}, "sites": [["Cs", "1a", 0, 0, 0], ["Tl", "1b", 0, 0, 0.5], ["Mo", "2d", "1/3", "2/3", 0.2669], ["O", "2d", "1/3", "2/3", 0.0564], ["O", "6i", 0.1693, 0.8307, 0.3335]], "relaxed_in": "r²SCAN", "starting_structure": "a calculated one from the Open Quantum Materials Database"}, "values": {"sites": {"Cs": {"Vzz_1e21_V_per_m2": -5.5, "asymmetry": 0.0, "isotope": "133Cs", "quadrupole_coupling_size_MHz": 0.456, "highest_NQR_line_MHz": 0.098}, "Tl": {"Vzz_1e21_V_per_m2": -4.9, "asymmetry": 0.0}, "Mo": {"Vzz_1e21_V_per_m2": 1.59, "asymmetry": 0.0, "isotope": "95Mo", "quadrupole_coupling_size_MHz": 0.847, "highest_NQR_line_MHz": 0.254}, "O1": {"Vzz_1e21_V_per_m2": 1.02, "asymmetry": 0.0, "Vzz_axis": "along c (towards a neighbouring Mo)", "isotope": "17O", "quadrupole_coupling_size_MHz": 0.632, "highest_NQR_line_MHz": 0.19}, "O2": {"Vzz_1e21_V_per_m2": 6.09, "asymmetry": 0.21, "Vzz_axis": "at 16° to its shortest bond (to Mo)", "isotope": "17O", "quadrupole_coupling_size_MHz": 3.77, "highest_NQR_line_MHz": 1.12}}}, "ground_state": {"method": "r²SCAN", "program": "dft", "energy_above_hull_meV_per_atom": 10, "magnetic_order": "none"}, "notes_on_the_results": {"notes": ["By Löwdin's projections, O1's p orbital along the axis of Vzz holds 1.51 electrons, and the two across it 1.59 each on average; O2's p orbital along the axis of Vzz holds 1.50 electrons, and the two across it 1.68 each on average. These counts move charge from anions to cations, so they compare only between sites with like neighbours, and to about 0.03 electron. In our tests an imbalance of under 0.2 electron followed the gradient poorly.", "The remaining notes are on the crystal's structure and ground state.", "The crystal lies 10 meV per atom above another structure of this formula, one built by analogy with a form of CsYMo₂O₈, in space group Pccm."]}, "run_times": {"this_property": ["r²SCAN single point with electric field gradients (12 atoms, 240 k-points): 15 s on 4 vCPUs (Intel Xeon).", "r²SCAN single point (12 atoms, 240 k-points): 21 s on 4 vCPUs (Intel Xeon).", "Together these used 2.4 vCPU-minutes."]}}